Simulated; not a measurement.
{"formula": "Ge5Si11", "space_group": "P1", "property": "point defect", "of": {"defect": "Ge vacancy", "site": ["Ge", "1a", 0.4946, 0.4347, 0.6924]}, "method": {"name": "r²SCAN supercell at one k-point, searched from several starting structures in PBEsol, corrected for its size, and set against HSE06's band edges", "program": "VASP 6.6.1, with our DFT code for the band edges and the permittivity, and pydefect 0.10.1 for the correction", "known_error": "This sort of defect wasn't checked systematically, but donors' levels deeper than 0.1 eV were 0.4 eV from measured ones on average, and anion vacancies' 0.6 eV; formation energies were 0.5 eV off for Schottky and Frenkel pairs, nearly all in halides, and a like calculation of neutral oxygen vacancies was 0.8 eV off."}, "caution": "Some of these results are doubtful; see the notes after them.", "values": {"host_band_gap_eV": 1.08, "stable_charges": [1, 0, -1], "transition_levels": [{"charges": "+1/0", "above_valence_band_eV": 0.17, "below_conduction_band_eV": 0.91}, {"charges": "0/-1", "above_valence_band_eV": 0.81, "below_conduction_band_eV": 0.26}], "formation_energy_with_fermi_level_at_valence_band_top_eV": {"+1": 3.0, "0": 3.17, "-1": 3.98}, "formation_energy_with_fermi_level_in_mid_gap_eV": 3.17, "growth_for_these_energies": {"favours_the_defect": "most", "chemical_potentials_from_elements_at_0_K_eV": {"Ge": 0.0}, "in_equilibrium_with": ["the phases into which the crystal would decompose, in its place", "elemental Si"]}, "unpaired_electrons": {"+1": 1, "0": 0, "-1": 1}}, "structure": {"cell": {"a": 6.746, "b": 10.303, "c": 10.304, "alpha": 81.78, "beta": 83.73, "gamma": 70.9}, "sites": [["Ge", "1a", 0, 0, 0], ["Ge", "1a", 0.0012, 0.2508, 0.2502], ["Ge", "1a", 0.0026, 0.8747, 0.3741], ["Ge", "1a", 0.3693, 0.6746, 0.7389], ["Ge", "1a", 0.3714, 0.4253, 0.4812], ["Ge", "1a", 0.3719, 0.0438, 0.6136], ["Ge", "1a", 0.4946, 0.4347, 0.6924], ["Ge", "1a", 0.5025, 0.1852, 0.4356], ["Ge", "1a", 0.8723, 0.7317, 0.5513], ["Ge", "1a", 0.8784, 0.3564, 0.674], ["Si", "1a", 0.0007, 0.6251, 0.1264], ["Si", "1a", 0.0001, 0.375, 0.8794], ["Si", "1a", 0.3711, 0.2931, 0.8656], ["Si", "1a", 0.3738, 0.547, 0.1103], ["Si", "1a", 0.3793, 0.17, 0.2312], ["Si", "1a", 0.3799, 0.7965, 0.3584], ["Si", "1a", 0.379, 0.9192, 0.9876], ["Si", "1a", 0.4967, 0.8105, 0.562], ["Si", "1a", 0.4994, 0.3132, 0.0637], ["Si", "1a", 0.4984, 0.0608, 0.8182], ["Si", "1a", 0.5018, 0.9369, 0.188], ["Si", "1a", 0.502, 0.5654, 0.3093], ["Si", "1a", 0.5016, 0.6868, 0.9424], ["Si", "1a", 0.8707, 0.2367, 0.0467], ["Si", "1a", 0.8692, 0.9836, 0.7971], ["Si", "1a", 0.8729, 0.8577, 0.1716], ["Si", "1a", 0.8732, 0.4874, 0.2966], ["Si", "1a", 0.874, 0.608, 0.9261], ["Si", "1a", 0.878, 0.1089, 0.4239], ["Si", "1a", 0.9922, 0.7503, 0.7564], ["Si", "1a", 0.9958, 0.4991, 0.4983], ["Si", "1a", 0.9956, 0.1209, 0.6269]], "relaxed_in": "r²SCAN", "starting_structure": "a calculated one from the Open Quantum Materials Database"}, "ground_state": {"method": "r²SCAN", "program": "our DFT code", "energy_above_hull_meV_per_atom": 7, "magnetic_order": "none"}, "notes_on_the_results": {"notes": ["Charges from +2 to −2 were calculated, in a supercell of 64 atoms whose images lie 10.3 Å apart. There, at one mean-value k-point, away from Γ, VASP relaxed 20 defect structures with PBEsol, and then, with r²SCAN, the best at each charge that the defect held. A relaxation stops, often at its first step in the second functional, once it is predicted to gain under 4 meV more in the first or 8 meV in the second, and that gain is counted. One that runs out of steps may have up to 50 meV left. The size correction (after Kumagai and Oba) uses a static permittivity of 12.6 to 12.7 by axis. Of three sites it is on the one that is lowest at a charge of 0, by 0.10 and 0.54 eV in PBEsol. Its other charges were started only there, and on another site its levels may differ. Of the ten sites that Ge has, only three were calculated.", "Aligned by the mean electrostatic potential, HSE06's valence-band top lies 0.22 eV below r²SCAN's, and its conduction-band bottom 0.11 eV above r²SCAN's, whose gap is 0.75 eV with the supercell's settings. Unless it is said below, a deep level stays put while those edges move, so its depth changes by that edge's shift.", "At a charge of −1 the electron has a wide orbital made of the band's own states, so that electron's energy is counted from the conduction-band bottom, and moves with it from r²SCAN to HSE06.", "At a charge of 0, its nearest Si (at first 2.39 Å away) moves about 0.2 Å inwards, and its 3 nearest Ge (at first 2.44 Å away) move about 0.35 Å inwards. At a charge of −1, with one unpaired electron and 48% of the atoms' spin on two Ge, its nearest Si (at first 2.39 Å away) moves about 0.3 Å inwards, and its 3 nearest Ge (at first 2.44 Å away) move about 0.4 Å inwards. At a charge of +1, with one unpaired electron and 58% of the atoms' spin on one Si and two Ge, its nearest Si (at first 2.39 Å away) moves about 0.05 Å inwards, and its 3 nearest Ge (at first 2.44 Å away) move about 0.25 Å inwards.", "These energies put the crystal 7 meV per atom above its competing phases of other formulas, which is within the functional's error, so it is taken as level with them, which narrows the chemical potentials' range or fixes them.", "The following capture's numbers are only for information, and aren't settled, since a carrier has a wide orbital, which so small a cell confines. At a charge of −1 the defect can capture a hole from the valence-band top, which frees 0.82 eV. The atoms then move, by 2.3 amu^½ Å in mass-weighted distance, and give 0.10 eV to phonons, so the emission peaks at 0.71 eV. By the forces that set off that motion, the phonons' mean energy is 28 meV, and so the Huang–Rhys factor is 3.8. That makes the band 0.13 eV wide at half its height in the cold, and 0.18 eV at 300 K. The two states' parabolas cross 1.2 eV up, which is the classical barrier to capture without light. Any error in HSE06's gap passes into these energies.", "These numbers aren't settled, and are only for information. With the Fermi level at the valence-band top, the formation energy came out at 3.94 eV at a charge of +2.", "With the Fermi level at the valence-band top, the formation energy is 5.11 eV at a charge of −2. By these runs that charge is never stable, and in a larger cell the defect may not keep it.", "The level (+1/0) lies inside r²SCAN's own valence band, and would leave the gap if it moved with that edge to HSE06's.", "The remaining notes are on the crystal's structure and ground state.", "At its size, the gap in r²SCAN is typically 20 to 40% too narrow, by our tests, and can be under half the real one."]}, "run_times": {"this_property": ["Our DFT code, r²SCAN single point (32 atoms, 18 k-points): 14 s on 16 vCPUs (AMD EPYC).", "Our DFT code, HSE06 single point with band energies (32 atoms, 16 k-points, bands at 7 k-points): 7.6 min on 32 vCPUs (AMD EPYC).", "Our DFT code, r²SCAN single point with band energies (32 atoms, 32 k-points, bands at 4 k-points): 20 s on 16 vCPUs (AMD EPYC).", "Our DFT code, r²SCAN DFPT Γ-point phonons, permittivity and Born charges with their ground state (32 atoms, 40 k-points, 105-point k-mesh for the density and further k-points of its own for the field's response): 24 min on 16 vCPUs (AMD EPYC).", "pydefect, finite-size charge corrections, 19 runs: 2 to 4 s each on 4 vCPUs, summing to 51 s.", "Its runs, timed or not, include those on the perfect crystal, and any on an element, but not those behind its hull of competing phases."]}}